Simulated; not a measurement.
{"property": "hyperfine couplings of a paramagnetic defect, as ESR and ENDOR would see them", "host": "bixbyite Y₂O₃", "formula": "Y2O3", "defect": "F on a site of O next to a vacancy of O", "symbol": "F_O–v_O", "charge": 0, "spin_S": "1/2", "method": "Every coupling is calculated by DFT, and not measured, in the plane-wave PAW program VASP 6.6.1 (a patched build), with the tensors as in Szász, Hornos, Marsman and Gali (Phys. Rev. B 88, 075202). Each is under its method's name: the screened hybrid HSE06; DD-PBE0, an unscreened hybrid with a share of 1/ε∞ = 0.267 of exact exchange (with ε∞ from r²SCAN in our DFT code); the meta-GGA r²SCAN; or the GGA PBEsol. With less exact exchange a trapped carrier tends to spread further. The cell has 160 sites, on r²SCAN's lattice from our DFT code, with the Γ point alone, a cutoff of 400 eV and the PAW files F, O and Y_sv. The starting structure and the spin came from an earlier search over sites, shapes and spins, in r²SCAN and HSE06 in our DFT code. HSE06 relaxed it at that spin, aiming at forces under 0.05 eV/Å. Each method was then made self-consistent at that one structure and spin, from HSE06's orbitals. The contact term includes VASP's perturbative term for the core's polarisation at F and O, which VASP finds with a GGA's potential in every method. It leaves out the frozen core's polarisation at Y. The calculation is scalar-relativistic, with no spin–orbit coupling, and so has no g shift and no orbital term. It has no vibrations either. Nuclear spins, moments and abundances are from EasySpin's table, after Stone (IAEA INDC(NDS)-0658 and 0650).", "lab_check": "Couplings of a host's own d metal, or of a guest like it, with spin in its d shell are hardly checked, and may be as poor as those of other transition metals. For transition-metal guests' own nuclei, the method missed its check against 28 measured couplings: HSE06's median error in a coupling's size was 39%, with 8 within 30%. DD-PBE0's was 39%, r²SCAN's 51% and PBEsol's 48%. Even the 16 d³ and d⁵ ions of V to Fe, which have little orbital moment, were all too small in size in HSE06, by 30 to 57%. The 5 d⁷ and d⁸ ions of Co, Ni and Cu, whose orbital term is left out, were all too large, by 15 to 216%. For nuclei other than transition-metal guests' own, the method passed its check against 73 measured couplings of 45 centres: HSE06's median error in a coupling's size was 7%, with 65 within 30%. DD-PBE0's was 7%, r²SCAN's 10% and PBEsol's 19%. HSE06's median error in 16 measured quadrupole couplings' sizes was 8%, and 58 of 71 centres had the point group of their source's model. Signs weren't checked, and many of the measured values were read from abstracts or from others' tables. Another 8 measured centres have no finished calculation.", "known_error": "In tests in HSE06 on a few centres, the largest coupling of the atom with the most spin changed by up to 7% in a cell twice as large (5 centres, in SiC, AlN, Si₃N₄ and HfO₂), by up to 3% with a higher cutoff and finer grids (9 centres), and by under 1% when relaxed further (10). In the first two of those tests, weaker couplings changed by up to 11% and 6%. All of those were at the Γ point. For five more centres in smaller cells of InGaZnO₄, In₂O₃ and ZnO, three of them at a mean-value point, the higher cutoff and finer grids changed none by over 4%. In narrower gaps the spin reaches further, and the errors are larger: for Se⁺ in Si, in PBEsol, 512 sites on a mesh changed the nearest Si's coupling by about 20%, and a weaker one by over a factor of two. Each PAW file was tested on a few small radicals or free ions, against all-electron X2C in PySCF in the same functional, with the coupling's operator by our own code. Each isotope below has VASP's error in a for the worst test with s-like spin, and for the worst with pure p or d spin, whose a comes from polarisation alone, where there was such a test. Those errors are percentages of the all-electron HSE06 value, and a positive one lies on the side away from zero. With p or d spin, much of r²SCAN's and PBEsol's difference from HSE06 in a is this error in the core's treatment, so b and the atoms' spins compare the functionals more fairly. The field gradients weren't tested in that way. Quadrupole couplings of B, Zn, Ga, Ge and In may be somewhat off. Searching 61 defects again, with three times the random moves, found a lower state at 7 of their 183 stable charges (4%).", "definitions": "Couplings are for H = S·A·I, with the state's whole spin S, and include the sign of the isotope's magnetic moment. The isotropic part a is the contact term. The axial part b is half of the dipolar principal value of largest size, so an axial tensor has a + 2b along its axis and a − b across it. At g = 2, 28.0 MHz splits a line by 1 mT. Vzz is the electric field gradient's principal value of largest size, and η is |Vxx − Vyy|/|Vzz|. In the methods other than HSE06, b and Vzz are from the principal values whose axes lie nearest to HSE06's. An atom's spin is the net spin, in electrons, of all the space that is nearer to it than to any other atom, so a vacancy's is shared among its neighbours. The parts by angular momentum are those within its PAW sphere, which misses much of a diffuse orbital and can take in some of a neighbour's. Places are in Å from the defect's middle. They and the axes are in the Cartesian frame of the primitive cell below. A small v is a vacancy.", "notes": ["Spin lies in the d shell of Y. Except in high-spin d⁵ and octahedral d³, the missing orbital term can change its couplings by up to a factor of three, or even their sign."], "structure_in_HSE06": {"in_words": "One F lies on a 4-fold site of O, with 4 Y at 2.33 to 2.58 Å and 4 O at 2.83 to 2.93 Å. A 4-fold site of O is empty, 3.53 Å from the F.", "atoms_as_element_x_y_z_spin": ["F -0.26 1.24 -1.23 0.05", "Y 1.57 0.28 0.31 0.30", "Y -1.24 -2.63 0.14 0.10", "Y 1.17 -2.62 2.86 0.04", "Y -1.28 -0.04 -2.88 0.01", "Y -1.24 0.05 2.50 -0.01", "Y -1.26 2.76 0.26 0.00", "Y 1.12 2.73 -2.50 0.00", "O 0.26 1.30 -4.01 0.00", "O -0.19 -4.05 1.56 -0.01", "O 0.26 4.03 -0.86 0.00", "O 0.18 1.61 1.62 0.01", "O -2.58 -1.56 1.66 0.00", "O -0.19 -1.13 4.09 0.00", "O 2.65 1.62 -1.29 0.00", "O -2.32 -1.11 -1.24 0.03"]}, "spin_on_all_atoms_by_element": {"HSE06": {"F": 0.05, "O": 0.31, "Y": 0.65}, "DD-PBE0": {"F": 0.05, "O": 0.31, "Y": 0.64}, "r²SCAN": {"F": 0.05, "O": 0.31, "Y": 0.63}, "PBEsol": {"F": 0.04, "O": 0.29, "Y": 0.67}}, "isotopes": {"¹⁹F": {"I": "1/2", "γ/2π_MHz/T": 40.078, "natural_abundance_percent": 100.0, "tests_on_radicals": {"with s-like spin": {"all_electron_a_in_HSE06_MHz": 999, "VASP's_error_percent": {"HSE06": -1, "r²SCAN": 7, "PBEsol": 0}}, "with pure p spin": {"all_electron_a_in_HSE06_MHz": 153, "VASP's_error_percent": {"HSE06": 32, "r²SCAN": 205, "PBEsol": 59}}, "VASP's_error_in_b_in_HSE06_percent": 1}}, "⁸⁹Y": {"I": "1/2", "γ/2π_MHz/T": -2.095, "natural_abundance_percent": 100.0, "tests_on_radicals": {"with pure d spin": "none", "with s-like spin": {"all_electron_a_in_HSE06_MHz": -782, "VASP's_error_percent": {"HSE06": 3, "r²SCAN": 4, "PBEsol": 3}}, "VASP's_error_in_b_in_HSE06_percent": 8}}, "¹⁷O": {"I": "5/2", "γ/2π_MHz/T": -5.774, "Q_barn": -0.0256, "natural_abundance_percent": 0.038, "tests_on_radicals": {"with s-like spin": {"all_electron_a_in_HSE06_MHz": -275, "VASP's_error_percent": {"HSE06": 3, "r²SCAN": 15, "PBEsol": 6}}, "with pure p spin": {"all_electron_a_in_HSE06_MHz": -58.8, "VASP's_error_percent": {"HSE06": 5, "r²SCAN": 69, "PBEsol": 19}}, "VASP's_error_in_b_in_HSE06_percent": 2}}}, "about_the_shells": "No symmetry was imposed on the runs. The approximate point group has those of the crystal's operations that keep the nearby atoms within 0.07 Å (0.2 Å in a flexible network, if its bonds match), and the main spins and their couplings within 15%, in HSE06 or on a mesh if one was run. Spins and tensors are averaged over it, since the supercell and its k-point often have less symmetry than the defect. Where they split like nuclei by more than that, the group found is too low. A shell is the nuclei of one element that lie about as far from the defect's middle and whose principal values match within about 5% of the largest, by symmetry or by chance. Its values are their mean, and its place, neighbours and axis are those of one of them. Only the defect's own atoms, those with the most spin and the most strongly coupled are given, and none that lies nearly as close to the defect's image in the next cell. The values are for one frozen structure, whose spin can be gathered on fewer atoms than ESR finds. A real centre that hops or tunnels between like distortions shows their average, and one on another of the host's sites may differ.", "approximate_point_group": "C1", "shells": [{"nucleus": "¹⁹F", "count": 1, "role": "the defect's own", "place_Å": "-0.26 1.24 -1.23", "from_the_nearest_atom_with_the_most_spin_Å": 2.58, "neighbours": "4 Y at 2.33 to 2.58 Å", "spin_on_each_atom": {"HSE06": 0.047, "DD-PBE0": 0.048, "r²SCAN": 0.051, "PBEsol": 0.039}, "spin_in_its_sphere_in_HSE06": {"s": 0.001, "p": 0.005}, "isotropic_a_MHz": {"HSE06": 72.3, "DD-PBE0": 74.3, "r²SCAN": 101, "PBEsol": 41.3}, "core's_part_of_a_in_HSE06_MHz": -6.76, "axial_b_MHz": {"HSE06": 10.1, "DD-PBE0": 10.2, "r²SCAN": 12.4, "PBEsol": 9.25}, "principal_values_in_HSE06_MHz": [92.4, 66.0, 58.4], "axis_of_b_in_HSE06": "0.35 0.92 -0.16"}, {"nucleus": "⁸⁹Y", "count": 1, "role": "the one with the most spin in HSE06", "place_Å": "1.57 0.28 0.31", "neighbours": "4 O at 2.22 to 2.35 Å and 1 F at 2.58 Å", "spin_on_each_atom": {"HSE06": 0.299, "DD-PBE0": 0.299, "r²SCAN": 0.307, "PBEsol": 0.273}, "spin_in_its_sphere_in_HSE06": {"s": 0.01, "p": 0.045, "d": 0.145, "f": 0.002}, "isotropic_a_MHz": {"HSE06": -38.8, "DD-PBE0": -39.2, "r²SCAN": -48.9, "PBEsol": -25.1}, "axial_b_MHz": {"HSE06": -4.47, "DD-PBE0": -4.55, "r²SCAN": -4.55, "PBEsol": -4.25}, "principal_values_in_HSE06_MHz": [-47.7, -38.0, -30.7]}, {"nucleus": "⁸⁹Y", "count": 1, "place_Å": "-1.24 -2.63 0.14", "from_the_nearest_atom_with_the_most_spin_Å": 4.05, "neighbours": "5 O at 2.27 to 2.32 Å", "spin_on_each_atom": {"HSE06": 0.099, "DD-PBE0": 0.099, "r²SCAN": 0.109, "PBEsol": 0.093}, "spin_in_its_sphere_in_HSE06": {"s": 0.009, "p": 0.016, "d": 0.034}, "isotropic_a_MHz": {"HSE06": -41.8, "DD-PBE0": -42.4, "r²SCAN": -46.0, "PBEsol": -33.5}, "axial_b_MHz": {"HSE06": -2.4, "DD-PBE0": -2.44, "r²SCAN": -2.73, "PBEsol": -2.27}, "principal_values_in_HSE06_MHz": [-46.6, -40.2, -38.5], "axis_of_b_in_HSE06": "0.61 0.79 -0.07"}, {"nucleus": "⁸⁹Y", "count": 1, "place_Å": "1.17 -2.62 2.86", "from_the_nearest_atom_with_the_most_spin_Å": 3.88, "neighbours": "5 O at 2.21 to 2.36 Å", "spin_on_each_atom": {"HSE06": 0.041, "DD-PBE0": 0.041, "r²SCAN": 0.019, "PBEsol": 0.064}, "spin_in_its_sphere_in_HSE06": {"s": -0.002, "p": 0.009, "d": 0.008, "f": 0.002}, "isotropic_a_MHz": {"HSE06": 12.0, "DD-PBE0": 12.1, "r²SCAN": 20.1, "PBEsol": 3.67}, "axial_b_MHz": {"HSE06": -2.92, "DD-PBE0": -2.97, "r²SCAN": -3.13, "PBEsol": -2.57}, "principal_values_in_HSE06_MHz": [16.0, 14.0, 6.2], "axis_of_b_in_HSE06": "0.58 0.68 -0.44"}, {"nucleus": "⁸⁹Y", "count": 1, "place_Å": "4.00 -0.02 3.16", "from_the_nearest_atom_with_the_most_spin_Å": 3.76, "neighbours": "6 O at 2.24 to 2.36 Å", "spin_on_each_atom": {"HSE06": 0.097, "DD-PBE0": 0.097, "r²SCAN": 0.094, "PBEsol": 0.091}, "spin_in_its_sphere_in_HSE06": {"s": 0.003, "p": 0.015, "d": 0.047, "f": 0.003}, "isotropic_a_MHz": {"HSE06": -11.5, "DD-PBE0": -11.7, "r²SCAN": -9.07, "PBEsol": -10.6}, "axial_b_MHz": {"HSE06": -2.03, "DD-PBE0": -2.05, "r²SCAN": -2.18, "PBEsol": -1.91}, "principal_values_in_HSE06_MHz": [-15.5, -9.96, -8.93], "axis_of_b_in_HSE06": "0.72 0.53 0.45"}, {"nucleus": "¹⁷O", "count": 1, "place_Å": "2.70 -1.63 4.12", "from_the_nearest_atom_with_the_most_spin_Å": 4.4, "neighbours": "4 Y at 2.21 to 2.29 Å", "spin_on_each_atom": {"HSE06": 0.052, "DD-PBE0": 0.053, "r²SCAN": 0.051, "PBEsol": 0.046}, "spin_in_its_sphere_in_HSE06": {"s": 0.001, "p": 0.011}, "isotropic_a_MHz": {"HSE06": -9.91, "DD-PBE0": -10.3, "r²SCAN": -11.6, "PBEsol": -6.27}, "core's_part_of_a_in_HSE06_MHz": 1.76, "axial_b_MHz": {"HSE06": -2.75, "DD-PBE0": -2.82, "r²SCAN": -3.11, "PBEsol": -2.43}, "principal_values_in_HSE06_MHz": [-15.4, -7.23, -7.08], "axis_of_b_in_HSE06": "0.25 -0.33 0.91", "quadrupole_coupling_eQVzz/h_MHz": {"HSE06": 1.08, "DD-PBE0": 1.1, "r²SCAN": 1.14, "PBEsol": 1.06}, "η_in_HSE06": 0.93}, {"nucleus": "⁸⁹Y", "count": 1, "place_Å": "4.01 -2.57 0.25", "from_the_nearest_atom_with_the_most_spin_Å": 3.75, "neighbours": "6 O at 2.26 to 2.34 Å", "spin_on_each_atom": {"HSE06": 0.08, "DD-PBE0": 0.079, "r²SCAN": 0.081, "PBEsol": 0.082}, "spin_in_its_sphere_in_HSE06": {"s": 0.003, "p": 0.008, "d": 0.044, "f": 0.002}, "isotropic_a_MHz": {"HSE06": -12.5, "DD-PBE0": -12.6, "r²SCAN": -10.7, "PBEsol": -13.2}, "axial_b_MHz": {"HSE06": -0.92, "DD-PBE0": -0.94, "r²SCAN": -0.92, "PBEsol": -0.9}, "principal_values_in_HSE06_MHz": [-14.4, -11.8, -11.4], "axis_of_b_in_HSE06": "-0.58 0.51 0.63"}, {"nucleus": "¹⁷O", "count": 1, "place_Å": "-2.32 -1.11 -1.24", "from_the_nearest_atom_with_the_most_spin_Å": 4.41, "neighbours": "4 Y at 2.22 to 2.32 Å", "spin_on_each_atom": {"HSE06": 0.034, "DD-PBE0": 0.034, "r²SCAN": 0.037, "PBEsol": 0.028}, "spin_in_its_sphere_in_HSE06": {"s": 0.001, "p": 0.008}, "isotropic_a_MHz": {"HSE06": -10.2, "DD-PBE0": -10.5, "r²SCAN": -12.7, "PBEsol": -7.19}, "core's_part_of_a_in_HSE06_MHz": 1.19, "axial_b_MHz": {"HSE06": -1.81, "DD-PBE0": -1.87, "r²SCAN": -2.34, "PBEsol": -1.49}, "principal_values_in_HSE06_MHz": [-13.8, -8.49, -8.24], "axis_of_b_in_HSE06": "0.86 0.40 0.30", "quadrupole_coupling_eQVzz/h_MHz": {"HSE06": -0.79, "DD-PBE0": -0.81, "r²SCAN": -0.86, "PBEsol": -0.71}, "η_in_HSE06": 0.54}], "agreement_between_methods": {"about": "Each is against HSE06. The overlap is 1 − Σ|s − s′|/Σ(|s| + |s′|) over all atoms, and is 1 where their spins are the same. The counts and the mean are over the shells above that have a principal value of 5 MHz or more in HSE06, and the mean is of the changes' sizes, in the principal value whose axis lies nearest to that of HSE06's largest. DD-PBE0 has nearly HSE06's share of exact exchange in this host, so their agreement is little test.", "DD-PBE0": {"overlap_of_the_atoms'_spins": 1.0, "shells_with_the_same_sign_of_a": "8 of 8", "same_strongest_shell": true, "mean_change_in_the_largest_principal_value_percent": 2}, "r²SCAN": {"overlap_of_the_atoms'_spins": 0.96, "shells_with_the_same_sign_of_a": "8 of 8", "same_strongest_shell": true, "mean_change_in_the_largest_principal_value_percent": 24}, "PBEsol": {"overlap_of_the_atoms'_spins": 0.92, "shells_with_the_same_sign_of_a": "8 of 8", "same_strongest_shell": true, "mean_change_in_the_largest_principal_value_percent": 26}}, "host_crystal": {"space_group": "Ia-3", "primitive_cell_Å": ["5.3045 5.3045 5.3045", "5.3045 -5.3045 -5.3045", "-5.3045 5.3045 -5.3045"], "supercell_matrix": [[-1, 1, 0], [0, -1, 1], [1, 2, 1]], "nearest_image_Å": 15}, "run_times": ["a rough start in PBEsol or PBEsol+U, an HSE06 relaxation, and the couplings in HSE06 and then in the three other methods, in VASP (159 atoms): 3,629 s on 32 vCPUs (AMD EPYC)."]}